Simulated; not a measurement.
{"formula": "GeP2S6", "space_group": "R3", "property": "Seebeck coefficient against doping and temperature", "of": {"carriers": "electrons"}, "method": {"name": "Boltzmann equation at a constant relaxation time, on r²SCAN's bands with spin–orbit coupling and without rVV10", "program": "The DFT code and BoltzTraP2 26.3.1", "known_error": "In our only tests with gaps over 1 eV in r²SCAN, on three oxides and TiCoSb, whose gaps reach 2.2 eV, it fell short of all 14 measured coefficients, typically by a third."}, "notes": ["BoltzTraP2 interpolated the bands from 243 k-points that symmetry leaves distinct, and misses further points near the edges by about 1 meV.", "Each mass is that of one parabolic band with as many electrons and the same conductivity or Seebeck coefficient. Those are of the electrons alone, and count the undoped crystal's own among them.", "The values without an axis are for grains of all orientations side by side.", "While one sign of carrier conducts, the coefficient depends on how the relaxation time changes with energy, and not on its length. The second set of values has scattering in proportion to the density of states, which in doped crystals missed measurements by more, nearly always falling short, and sometimes had the wrong sign.", "The highest power factor is sought among the dopings of 10¹⁷ to 10²¹ per cm³ that give the coefficient the carriers' own sign, and leave the Fermi level within 0.5 eV of the gap.", "Doping only moves the Fermi level in the static crystal's bands, which is crude at 10²¹ per cm³. Phonon drag and polarons are left out, and whether the crystal can be so doped or so heated isn't calculated.", "The remaining notes are on the crystal's structure and ground state.", "The gap in r²SCAN+rVV10 is typically 20 to 30% too narrow, by our tests."], "caution": "Some of these results are doubtful; see the notes after them.", "structure": {"cell": {"a": 5.881, "c": 19.144}, "sites": [["Ge", "3a", 0, 0, 0], ["P", "3a", 0, 0, 0.2755], ["P", "3a", 0, 0, 0.39], ["S", "9b", 0.0113, 0.3548, 0.7497], ["S", "9b", 0.0129, 0.6565, 0.5833]], "relaxed_in": "r²SCAN+rVV10", "starting_structure": "a calculated one from the Alexandria database"}, "values": {"net_doping_per_cm3": [1e+18, 1e+19, 1e+20, 1e+21], "seebeck_coefficient_microvolt_per_K": {"300 K": [-422, -245, -163, -78], "600 K": [-644, -449, -273, -122], "900 K": [-606, -520, -328, -145]}, "seebeck_coefficient_with_scattering_by_density_of_states_microvolt_per_K": {"300 K": [-329, -145, -2, -7], "600 K": [-482, -286, -105, 4], "900 K": [-555, -374, -182, -27]}, "seebeck_coefficient_by_axis_microvolt_per_K": {"a": {"300 K": [-428, -253, -176, -79], "600 K": [-653, -458, -280, -120], "900 K": [-595, -521, -328, -141]}, "c": {"300 K": [-407, -224, -116, -72], "600 K": [-609, -414, -244, -130], "900 K": [-657, -513, -324, -162]}}, "conductivity_over_relaxation_time_1e18_per_ohm_m_s": {"300 K": [0.054, 0.51, 3.4, 21], "600 K": [0.027, 0.27, 2.4, 17], "900 K": [0.022, 0.18, 1.7, 14]}, "conductivity_over_relaxation_time_by_axis_1e18_per_ohm_m_s": {"a": {"300 K": [0.059, 0.55, 4.0, 27], "600 K": [0.032, 0.32, 2.9, 22], "900 K": [0.027, 0.22, 2.1, 17]}, "c": {"300 K": [0.044, 0.41, 2.4, 8.7], "600 K": [0.017, 0.17, 1.4, 8.3], "900 K": [0.012, 0.1, 0.97, 7.4]}}, "undoped_seebeck_coefficient_microvolt_per_K": {"600 K": -347, "900 K": -148}, "undoped_seebeck_coefficient_with_scattering_by_density_of_states_microvolt_per_K": {"600 K": -934, "900 K": -591}, "undoped_seebeck_coefficient_by_axis_microvolt_per_K": {"a": {"600 K": -278, "900 K": -97}, "c": {"600 K": -682, "900 K": -441}}, "undoped_conductivity_over_relaxation_time_1e18_per_ohm_m_s": {"600 K": 0.00013, "900 K": 0.011}, "undoped_conductivity_over_relaxation_time_by_axis_1e18_per_ohm_m_s": {"a": {"600 K": 0.00016, "900 K": 0.013}, "c": {"600 K": 6.7e-05, "900 K": 0.0047}}, "undoped_carriers_of_each_sign_per_cm3": {"600 K": 3200000000000000.0, "900 K": 3.6e+17}, "fermi_level_above_the_conduction_band_bottom_eV": {"300 K": [-0.05, 0.01, 0.1, 0.2], "600 K": [-0.22, -0.1, 0.03, 0.18], "900 K": [-0.42, -0.25, -0.06, 0.14]}, "conductivity_mass_in_electron_masses": {"300 K": [0.52, 0.56, 0.82, 1.4], "600 K": [1.0, 1.1, 1.2, 1.6], "900 K": [1.5, 1.6, 1.6, 2.0]}, "seebeck_mass_in_electron_masses": {"300 K": [0.58, 0.65, 1.5, 2.7], "600 K": [1.6, 1.6, 1.9, 2.3], "900 K": [1.9, 1.9, 2.0, 1.9]}, "highest_power_factor_over_relaxation_time_1e10_W_per_m_K2_s": {"300 K": 16, "600 K": 28, "900 K": 31}, "doping_at_that_power_factor_per_cm3": {"300 K": 5e+20, "600 K": 6e+20, "900 K": 6e+20}, "seebeck_coefficient_at_that_power_factor_microvolt_per_K": {"300 K": -117, "600 K": -161, "900 K": -185}, "gap_of_these_bands_eV": 1.18}, "ground_state": {"method": "r²SCAN+rVV10", "program": "dft", "energy_above_hull_meV_per_atom": 14, "magnetic_order": "none"}, "notes_on_the_results": {"notes": ["The undoped crystal's own electrons and holes change the coefficient by 10 μV/K or more up to 10¹⁸ per cm³ at 900 K, and the second set's often at heavier doping and lower temperature too. Those values hang on the gap, and on giving electrons and holes the same relaxation time. r²SCAN usually makes a gap too narrow. HSE06 gives these bands a gap of 1.79 eV.", "The bands have a gap of 1.18 eV, against a gap of 1.18 eV without spin–orbit coupling.", "Within 0.3 eV of their bottom, the conduction bands have minima at Γ (one valley) and at a point near k = (0.35, 0.29, 0.1) (2 valleys, 0.13 eV higher). Here k is in the reciprocal axes of the conventional cell. Valleys with a barrier of under 15 meV between them count as one.", "The undoped values hang on the gap, and the coefficient above all on the assumption that electrons and holes have the same relaxation time. At 600 K they hold only for a perfect crystal, since a real one's defects can outnumber so few carriers. At 600 K the coefficient can be tens of μV/K off, since the sums count no state over 18 kT from the Fermi level. At 300 K the gap is too wide for the sums to give them."]}, "run_times": {"this_property": ["r²SCAN single point, 2 runs (9 atoms): 12 s (4×4×4 k-mesh) and 23 s (200 k-points) on 4 vCPUs (AMD EPYC).", "r²SCAN single point with band energies, 4 runs (9 atoms, 4×4×4 k-mesh): from 10 s (bands at 15 k-points) to 17 s (bands at 69 k-points) on 4 vCPUs (AMD EPYC), summing to 54 s.", "r²SCAN+SOC single point with band energies, 3 runs (9 atoms, 4×4×4 k-mesh): from 19 s (bands at 36 k-points) to 85 s (bands at 147 k-points) on 16 vCPUs (Intel Xeon), summing to 2.1 min.", "BoltzTraP2, band interpolation and Boltzmann transport (9 atoms, 12 bands, 243 irreducible k-points): 4 s on 4 vCPUs (AMD EPYC).", "BoltzTraP2, band interpolation and search for valleys (9 atoms, 12 bands, 243 irreducible k-points): 3 s on 4 vCPUs (AMD EPYC).", "Together these used 41 vCPU-minutes."]}}